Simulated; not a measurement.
{"formula": "BaSrBi", "space_group": "P4/nmm", "property": "magnetic moments under pressure", "method": {"name": "r²SCAN+rVV10, from cells of slightly less and more volume with the shape and atoms relaxed, at 0 K", "program": "dft", "known_error": "In our tests of r²SCAN on three strongly magnetic metals, the net moment's fall with pressure was within 12% of the measured one in two of them, but three times too small in YFe₂, and in 29 crystals whose d ln m/d ln V was 1 or more, another meta-GGA found no magnetic order in half, and typically differed by a factor of two in the rest."}, "notes": ["The values leave out spin–orbit coupling."], "caution": "The crystal's structure or ground state is in some doubt; see the notes after the results.", "values": {"log_moment_slope_with_log_volume": 0.07, "hydrostatic_bulk_modulus_GPa": 26.4}, "structure": {"origin_choice": 2, "cell": {"a": 5.136, "c": 9.525}, "sites": [["Ba", "2c", 0.25, 0.25, 0.3544], ["Sr", "2a", 0.75, 0.25, 0], ["Bi", "2c", 0.25, 0.25, 0.7406]], "relaxed_in": "r²SCAN+rVV10", "starting_structure": "a calculated one from the Alexandria database"}, "ground_state": {"method": "r²SCAN+rVV10", "program": "dft", "energy_above_hull_meV_per_atom": 45, "magnetic_order": "antiferromagnetic"}, "notes_on_the_results": {"notes": ["With 2% less and more volume (steps of 0.02 in ln V), and the shape and atoms relaxed, in the same magnetic order, the pressure changes by +0.55 and −0.51 GPa, which is a bulk modulus of 26.4 GPa. Each 1% of volume changes a by 0.36% and c by 0.28%.", "The integral of the spin density's size, which is 0.31 μB per atom, changes by −0.13% when squeezed and by +0.14% when stretched, so d ln m/d ln V is 0.07.", "The remaining notes are on the crystal's structure and ground state.", "The crystal lies 45 meV per atom above another structure of this formula, one from our own calculations in space group I4/mmm.", "DFT often gives a metal weak moments that the real one lacks, so this one's may not be real.", "The ground state's bands, in r²SCAN+rVV10, touch or overlap only slightly, and that functional can close a real gap.", "Spin–orbit coupling takes the ground state's density of states at the Fermi level from 0.04 to 0.13 per eV per atom."]}, "run_times": {"this_property": ["r²SCAN+rVV10 relaxation in a fixed cell, 5 runs (12 atoms, 196 k-points, spin-polarised): from 9 s (1 step) to 47 s (4 steps) on 16 vCPUs, summing to 1.8 min."]}}